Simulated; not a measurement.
{"formula": "BaMgIn11", "space_group": "C2/m", "property": "surface energy and work function", "of": {"face": "(0 2 1)", "terminations": ["In, with In at 0.88 Å and MgIn3 at 1.17 Å beneath it as cut", "BaIn4, with In at 1.54 Å beneath it as cut"]}, "method": {"name": "r²SCAN on a slab", "program": "dft", "known_error": "In our r²SCAN tests, work functions were 0.2 eV too low on average and up to 0.7 (37 faces of 16 crystals), and five elements' mean surface energies within 21% of measurement; compounds' are untested."}, "notes": ["The surface stress is rough: in our test on one face of a metal, it went from 0.8 to 1.9 N/m with the mesh and the thickness.", "The slab's two sides differ, so its energy and stress are their means, and any pair of numbers is in the order of the terminations.", "The slab is bare and stoichiometric. A learned potential (PET-OMat) chose its cut and starting positions, from which r²SCAN relaxed it, with its middle held. A reconstruction may have been missed, and no other thickness was tried."], "caution": "Some of these results are doubtful; see the notes after them.", "structure": {"cell": {"a": 6.058, "b": 14.241, "c": 8.768, "beta": 108.4}, "sites": [["Ba", "2a", 0, 0, 0], ["Mg", "2d", 0, 0.5, 0.5], ["In", "2c", 0, 0, 0.5], ["In", "4e", 0.25, 0.25, 0], ["In", "8j", 0.1147, 0.3904, 0.2275], ["In", "8j", 0.1964, 0.1777, 0.3605]], "relaxed_in": "r²SCAN", "starting_structure": "a calculated one from the Alexandria database", "slab": {"atoms": 39, "thickness_A": 16.2, "surface_cell": {"a": 6.06, "b": 10.95, "gamma": 88.6}}}, "values": {"mean_surface_energy_J_per_m2": 0.4, "work_function_eV": [3.99, 3.56], "mean_tensile_surface_stress_averaged_over_directions_N_per_m": 0.9, "outer_atoms_move_out_from_slab_middle_A": [{"In": -0.13}, {"In": {"least": -0.13, "greatest": 0.04}, "Ba": -0.36}]}, "ground_state": {"method": "r²SCAN", "program": "dft", "energy_above_hull_meV_per_atom": 53, "magnetic_order": "none"}, "notes_on_the_results": {"notes": ["The atoms of so soft a crystal can stay where the learned potential left them, with forces under the limit, so the outer atoms' moves are unsure.", "The cut breaks 22.6 In–In (3.11 to 3.72 Å), 9.0 Ba–In (3.85 to 4.38 Å) and 3.0 Mg–In (3.11 to 3.14 Å) bonds per nm², for the two new faces together.", "Another cut of this face gives 0.4 J/m², as the mean of its two sides."]}, "run_times": {"this_property": ["The learned potential PET-OMat, first guess at the structure, which DFT may not use (13 atoms): 9 s on 4 vCPUs (AMD EPYC).", "The learned potential PET-OMat, screening and relaxations of candidate slabs, 3 runs (at most 112 atoms): from 56 s (1 face) to 5.8 min (13 faces) on 16 vCPUs (AMD EPYC), summing to 7.8 min.", "r²SCAN relaxation in a fixed cell, 6 runs (cell with vacuum): from 62 s (26 atoms, 36 k-points, 6 steps) to 11 min (78 atoms, 12 k-points, 8 steps) on 16 vCPUs, summing to 24 min.", "r²SCAN single point, 12 runs: from 37 s (13 atoms, 648 k-points) to 6.0 min (78 atoms, 25 k-points, cell with vacuum) on 16 vCPUs, summing to 28 min.", "Together these used 16 vCPU-hours.", "These runs were for 6 cuts of its faces together."]}}